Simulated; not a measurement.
{"formula": "LiScPu2S4", "space_group": "P2/m", "property": "relaxed structure and formation energy", "method": {"name": "r²SCAN", "program": "dft", "known_error": "On compounds of Pa to Cm in our tests, with or without rVV10, it missed over 50 measured formation enthalpies by 0.07 to 0.08 eV per atom and 147 volumes by 2.2% on average."}, "notes": ["A learned potential took the relaxation's first steps, and DFT finished it. No distortion of lower symmetry was looked for, except any that an order of spins or orbitals brings, so the crystal may be unstable against one.", "The hull is built from a list of measured and predicted phases of these elements, in the same method. Most of those were relaxed by a learned potential and then loosely by DFT, which in a few left the potential's cell as it was.", "In our tests the cohesive energies of 22 transition metals missed by 0.4 eV per atom on average, and a compound carries its elements' errors in proportion.", "In our tests the cohesive energies of Th to Cm missed by up to 1 eV per atom.", "The density takes Pu's mass number as 244.", "A label such as Pu1 counts that element's sites, in the structure's order.", "The formation energy is relative to bcc Li, hcp Sc (ferromagnetic in r²SCAN, unlike the real metal; the moments lower that metal by about 40 meV per Sc atom), distorted δ-Pu (not its usual form, antiferromagnetic in r²SCAN, unlike the real metal) and orthorhombic S₈.", "Our list of phases has no other structure of this formula, so none was compared.", "A partly filled 5f shell has several states in r²SCAN, and a calculation can end in one that is up to 0.1 eV per atom above the lowest, with another gap and another ranking of the magnetic orders. In our tests, r²SCAN's volumes for metals with moments on plutonium ran from 6% too small to 10% too large.", "The moments on plutonium are the spins alone, without the orbital moment, which opposes the spin and is usually as large or larger. The real moments on plutonium, and their order, may be quite different, and in many such metals they vanish. With five 5f electrons plutonium's real moment is about 1 μB at most, and with six it is zero, so a larger spin here doesn't mean a larger real moment.", "Plutonium has no stable isotope, so this crystal is radioactive.", "r²SCAN can give a metal moments that are too large, or that the real one lacks, and can choose the wrong order."], "caution": "Some of these results are doubtful; see the notes after them.", "values": {"formation_energy_eV_per_atom": -2.058, "energy_above_hull_meV_per_atom": 45, "cohesive_energy_eV_per_atom": 5.05, "band_gap_eV": 0.0, "states_at_fermi_level_per_eV_per_atom": 0.29, "unenhanced_sommerfeld_coefficient_mJ_per_K2_per_mol_of_atoms": 0.68, "density_g_per_cm3": 6.85, "volume_Å3_per_atom": 20.26, "magnetic_order": "antiferromagnetic", "kind_of_order_is_decided_in_this_method": true, "net_moment_μB_per_formula_unit": 0.0, "formation_energy_with_spin_orbit_eV_per_atom": -2.031, "band_gap_with_spin_orbit_eV": 0.0, "states_at_fermi_level_with_spin_orbit_per_eV_per_atom": null, "dimensions_of_bonding": 3, "is_polar": false, "nearest_neighbours_Å": {"Sc–S": 2.62, "Li–S": 2.65, "Pu–S": 2.79}, "neighbours": {"Li": "6 S (2 at 2.65 and 4 at 2.67 Å) [LiS₆ octahedron, angles 86 to 94°]", "Sc": "6 S (2 at 2.62 and 4 at 2.64 Å) [ScS₆ octahedron, angles 87 to 93°]", "Pu1": "6 S (4 at 2.82 and 2 at 2.83 Å) [PuS₆ octahedron, angles 86 to 94°]", "Pu2": "6 S (2 at 2.79 and 4 at 2.80 Å) [PuS₆ octahedron, angles 85 to 95°]", "S1": "2 Sc at 2.64 Å, 1 Li at 2.65 Å and 3 Pu (1 at 2.79 and 2 at 2.82 Å)", "S2": "1 Sc at 2.62 Å, 2 Li at 2.67 Å and 3 Pu (2 at 2.80 and 1 at 2.83 Å)"}, "shortest_distances_of_other_pairs_Å": {"Li–Li": 3.84, "Sc–Sc": 3.84, "Pu–Pu": 3.84, "Li–Sc": 3.84, "Li–Pu": 3.87, "Sc–Pu": 3.87}, "lowest_mixture_of_other_formulas": [{"formula": "PuS", "space_group": "R-3m", "share_of_atoms": 0.5, "formation_energy_eV_per_atom": -2.183, "structure_is_from": "the Materials Project"}, {"formula": "LiScS2", "space_group": "R-3m", "share_of_atoms": 0.5, "formation_energy_eV_per_atom": -2.023, "structure_is_from": "the Materials Project"}], "energy_above_that_mixture_meV_per_atom": 45}, "structure": {"cell": {"a": 6.72, "b": 3.836, "c": 6.649, "beta": 108.99}, "sites": [["Li", "1a", 0, 0, 0], ["Sc", "1f", 0, 0.5, 0.5], ["Pu", "1e", 0.5, 0.5, 0], ["Pu", "1g", 0.5, 0, 0.5], ["S", "2m", 0.2269, 0, 0.7396], ["S", "2n", 0.2289, 0.5, 0.2484]], "relaxed_in": "r²SCAN", "before_relaxation": {"source": "a calculated one from the Alexandria database", "space_group": "P2/m", "cell": {"a": 6.571, "b": 3.876, "c": 6.72, "beta": 109.84}, "sites": [["Li", "1a", 0, 0, 0], ["Sc", "1f", 0, 0.5, 0.5], ["Pu", "1e", 0.5, 0.5, 0], ["Pu", "1g", 0.5, 0, 0.5], ["S", "2m", 0.2333, 0, 0.7422], ["S", "2n", 0.2349, 0.5, 0.2494]]}}, "notes_on_the_results": {"notes": ["The values with spin–orbit coupling rest on a further run, with no atom moved and the spins started along c. All the others leave it out. With Pa to Cm we haven't tested the coupling's effect on the formation energy against measurement, and it can differ much between functionals and between programs. The states vary steeply with energy near the Fermi level, so their average can be far from the density at that level itself.", "The states at the Fermi level are averaged over about 0.1 eV. Its bands overlap so little that this average may be what gives it most of them, so they and the Sommerfeld coefficient are only rough.", "Through its 6 S, Li shares edges with 2 Li, 4 Sc and 6 Pu, and corners with 6 Pu. Through its 6 S, Sc shares edges with 4 Li, 2 Sc and 6 Pu, and corners with 6 Pu. Through its 6 S, Pu1 shares edges with 4 Li, 2 Sc and 6 Pu, and corners with 6 Sc. Through its 6 S, Pu2 shares edges with 2 Li, 4 Sc and 6 Pu, and corners with 6 Li.", "It has no gap, as the valence and conduction bands overlap, by at least 0.11 eV. DFT can miss strong correlation in the 5f bands of plutonium, so the real states at the Fermi level may be quite different.", "With spin–orbit coupling it has no gap, as the valence and conduction bands overlap by at least 0.12 eV. Without it there is none, as they overlap by at least 0.11 eV. The two overlaps come from different k-points, so a change in them needn't all be the coupling's."]}, "run_times": {"relaxation_and_ground_state": ["The learned potential PET-OMat, first guess at the structure, which DFT may not use (8 atoms): 11 s on 4 vCPUs (AMD EPYC).", "r²SCAN single point, 3 runs (8 atoms, spin-polarised): from 38 s (54 k-points) to 7.8 min (224 k-points, light settings) on 4 vCPUs (Intel Xeon), summing to 9.7 min.", "r²SCAN single point, 18 runs (spin-polarised): from 23 s (8 atoms, 240 k-points, light settings) to 4.8 min (16 atoms, 112 k-points, light settings) on 16 vCPUs (Intel Xeon), summing to 24 min.", "r²SCAN relaxation, 3 runs (spin-polarised): from 2.0 min (16 atoms, 120 k-points, 4 steps) to 5.8 min (16 atoms, 135 k-points, 5 steps) on 16 vCPUs (Intel Xeon), summing to 10 min.", "r²SCAN single point with band energies, 2 runs (16 atoms, 288 k-points, spin-polarised): 57 s (bands at 13 k-points) and 3.2 min (bands at 188 k-points) on 16 vCPUs (Intel Xeon).", "r²SCAN single point with density of states (16 atoms, 70 k-points, 560-point k-mesh for the density of states, spin-polarised): 38 s on 16 vCPUs (Intel Xeon).", "r²SCAN+SOC single point with density of states (16 atoms, 70 k-points, 560-point k-mesh for the density of states): 13 min on 16 vCPUs (Intel Xeon).", "r²SCAN+SOC single point with band energies (16 atoms, 70 k-points, bands at 13 k-points): 6.5 min on 16 vCPUs (Intel Xeon).", "Together these used 16 vCPU-hours."]}}